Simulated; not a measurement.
{"formula": "Sr3CaMn2Ti2O12", "space_group": "Cmm2", "property": "orbital make-up of the electronic states", "method": {"name": "r²SCAN+U (U = 1.7 eV on Mn and 1.4 eV on Ti), with Löwdin's projections of the states", "program": "our DFT code", "known_error": "In our tests on eleven compounds of Cr to Ni, VASP's U, which acts on other orbitals than our DFT code's, gave the d states 1 to 9 points more of the valence edge, in one made the lowest empty state another band's, and moved the d states' centre up by up to 0.4 eV and the anion's p down by up to 0.6 in the five where those were compared, while another choice of orbitals often changes a share by 10 to 60% of itself."}, "notes": ["Our DFT code projects the states on free atoms' orbitals, made orthogonal by Löwdin's method, and our own script averages over energy, so counts and shares are approximate.", "A shell's centre is the mean energy of the middle 80% of its filled states, over all its element's atoms, and its marks are the means around their 10% and 90% points. Its count includes its share of the bonds, so a formally empty shell has one too.", "What a shell has below the lowest energy that is counted, as in the 2s bands of N, O and F, is left out, so its count can be short.", "Energies are from the valence-band top, and states are counted down to −12 eV. A shell may have gaps between its marks, so its centre is a mean and needn't be a level. Weight in a distant band can pull a mark far out, and the centre too.", "The U lowers the filled states of the shell that it acts on and raises the empty ones, so these figures depend on its size.", "The shares of the highest filled and the lowest empty state are means over any states that are degenerate with them. Those within 0.3 eV can differ, since a flatter band nearby can outweigh that state.", "The rest of the states lies in shells that aren't named, such as most elements' outer s, or in no orbital, as between the atoms. Most metals' empty p shells aren't projected on, so their neighbours' counts and shares take in part of that weight.", "The empty d shells of Sr and Ca are projected on for the shares, and not for the counts.", "The d shells of Sr and Ca are wide enough to take in part of the neighbours' states, so their weight in the filled states can be too high.", "The remaining notes are on the crystal's structure and ground state.", "In our tests on oxides, the gap in r²SCAN with a U missed measured ones by 0.5 eV on average, and was about as often too wide as too narrow.", "r²SCAN+U can choose the wrong magnetic order, or give one to a crystal that really has none."], "values": {"filled_shells": {"Mn 3d": {"electrons_per_atom": 4.8, "centre_eV": -4.36, "lower_mark_eV": -5.6, "upper_mark_eV": -1.3}, "Ti 3d": {"electrons_per_atom": 2.0, "centre_eV": -3.56, "lower_mark_eV": -4.8, "upper_mark_eV": -1.8}, "O 2p": {"electrons_per_atom": 5.1, "centre_eV": -2.49, "lower_mark_eV": -4.9, "upper_mark_eV": -0.7}}, "shares_within_0.3_eV_of_the_valence_band_top_percent": {"O 2p": 98, "Sr 4d": 1, "the rest": 1}, "shares_within_0.3_eV_of_the_conduction_band_bottom_percent": {"Mn 3d": 73, "O 2p": 15, "Ti 3d": 2, "the rest": 10}, "shares_of_the_highest_filled_state_percent": {"O 2p": 99, "the rest": 1}, "shares_of_the_lowest_empty_state_percent": {"Mn 3d": 79, "O 2p": 10, "Ti 3d": 1, "the rest": 10}, "other_spins_edge_below_the_valence_band_top_eV": 0.07, "other_spins_edge_above_the_conduction_band_bottom_eV": 0.02, "top_and_bottom_have_opposite_spins": false}, "structure": {"cell": {"a": 10.861, "b": 10.862, "c": 7.679}, "sites": [["Sr", "4d", 0.2474, 0, 0], ["Sr", "4d", 0.2478, 0, 0.4951], ["Sr", "4e", 0, 0.2476, -0.0006], ["Ca", "4e", 0, 0.2429, 0.4895], ["Mn", "2a", 0, 0, 0.2483], ["Mn", "2a", 0, 0, 0.7453], ["Mn", "4c", 0.25, 0.25, 0.2484], ["Ti", "2b", 0, 0.5, 0.249], ["Ti", "2b", 0, 0.5, 0.7455], ["Ti", "4c", 0.25, 0.25, 0.7445], ["O", "2a", 0, 0, 0.4973], ["O", "2a", 0, 0, 0.9998], ["O", "2b", 0, 0.5, 0.4972], ["O", "2b", 0, 0.5, 0.9996], ["O", "4c", 0.25, 0.25, 0.003], ["O", "4c", 0.25, 0.25, 0.4935], ["O", "8f", 0.1219, 0.1234, 0.7448], ["O", "8f", 0.123, 0.1259, 0.2526], ["O", "8f", 0.1254, 0.3742, 0.7469], ["O", "8f", 0.1267, 0.372, 0.251]], "relaxed_in": "r²SCAN+U (U = 1.7 eV on Mn and 1.4 eV on Ti)", "starting_structure": "a calculated one from the Materials Project"}, "ground_state": {"method": "r²SCAN+U", "program": "our DFT code", "energy_above_hull_meV_per_atom": 28, "magnetic_order": "ferrimagnetic"}, "run_times": {"this_property": ["Our DFT code, r²SCAN+U single point with density of states, 2 runs (40 atoms, 4×4×4 k-mesh, 8×8×8 k-mesh for the density of states, spin-polarised): 9.4 to 13 min each on 16 vCPUs (AMD EPYC).", "Of these, the runs added for the analysis of the shells (methods run: r²SCAN+U) used 3.6 vCPU-hours.", "Of these, the runs added for the analysis of the band edges (methods run: r²SCAN+U) used 2.5 vCPU-hours.", "A calculation may also rest on runs that weren't added for it."]}}